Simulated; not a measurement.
{"formula": "SrMg11Al", "space_group": "C2/m", "property": "plasma frequency and Fermi velocity", "method": {"name": "r²SCAN", "program": "The DFT code and BoltzTraP2 26.3.1", "known_error": "In our tests on 28 metals, its plasma frequencies missed the measured ones by 13% in the median and were mostly too high, most of all in the magnets Fe and FeSn, at 1.7 and 2.6 times the measured."}, "notes": ["BoltzTraP2 interpolated the bands from 4365 irreducible k-points. The sums over the Fermi surface are at 300 K, without spin–orbit coupling. The plasma frequency is Drude's, unscreened. All electrons are taken to have one mean free path λ, which isn't calculated. Correlations that make electrons heavier are left out."], "structure": {"cell": {"a": 5.859, "b": 14.633, "c": 7.836, "beta": 111.29}, "sites": [["Sr", "2a", 0, 0, 0], ["Mg", "2c", 0, 0, 0.5], ["Mg", "4e", 0.25, 0.25, 0], ["Mg", "8j", 0.106, 0.3925, 0.2218], ["Mg", "8j", 0.1785, 0.1753, 0.3577], ["Al", "2d", 0, 0.5, 0.5]], "relaxed_in": "r²SCAN", "starting_structure": "a calculated one from the Alexandria database"}, "values": {"plasma_frequency_eV": 4.42, "rms_fermi_velocity_1e5_m_per_s": 6.69, "resistivity_times_mean_free_path_1e-16_ohm_m2": 18.0, "lowest_plasma_frequency_eV": 4.0, "highest_plasma_frequency_eV": 5.05, "resistivity_times_mean_free_path_along_best_axis_1e-16_ohm_m2": 14.6, "resistivity_times_mean_free_path_along_worst_axis_1e-16_ohm_m2": 21.0}, "ground_state": {"method": "r²SCAN", "program": "dft", "energy_above_hull_meV_per_atom": 10, "magnetic_order": "none"}, "notes_on_the_results": {"notes": ["The plasma frequency is 5.05 eV at 4° from a, 4.14 along b and 4.00 at 4° from the normal to the ab plane, with a root mean square of 4.42. On their own k-mesh, these sums have 0.40 states per eV and atom at the Fermi level.", "The resistivity times λ is 14.6 × 10⁻¹⁶ Ω m² at 7° from a, 19.7 along b and 21.0 at 7° from the normal to the ab plane, with a harmonic mean of 18.0."]}, "run_times": {"this_property": ["r²SCAN single point with band energies, 10 runs (13 atoms, 192 k-points): from 13 s (bands at 77 k-points) to 69 s (bands at 2,183 k-points) on 16 vCPUs (AMD EPYC), summing to 5.1 min.", "BoltzTraP2, band interpolation and Boltzmann transport, 4 runs (13 atoms): from 5 s (5 bands, 77 irreducible k-points) to 12 s (6 bands, 1,525 irreducible k-points) on 4 vCPUs (AMD EPYC), summing to 35 s.", "BoltzTraP2, band interpolation and Boltzmann transport (13 atoms, 6 bands, 4,365 irreducible k-points): 92 s on 32 vCPUs (AMD EPYC).", "Together these used 2.2 vCPU-hours."]}}